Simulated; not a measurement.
{"material": "Fm-3m VN(100) on Fm-3m TiN(100)", "family": "joints between two conductors", "design": {"substrate": "TiN", "film": "VN", "fit": 1}, "method": "One abrupt interface between two stoichiometric slabs in vacuum, at 0 K, with the film strained to the substrate. Indices are on the axes of each space group's standard setting. Each crystal was relaxed beforehand in r²SCAN+rVV10 in VASP. The learned potential PET-MAD ranked its faces and endings, and with D3 chose the arrangement, and but for magnetic metals and some other magnets set the film's thinning and inner displacements and each slab's far face, which DFT holds as they are. r²SCAN+rVV10 in our DFT code (PAW, 480 eV, dipole correction) relaxed up to 6 Å on each side of the interface, and the same atoms of each slab alone, for up to three pairs of endings. The values are those of the pair with the highest work of separation less the cost of its two cuts, which is the potential's less what the bare slabs gain in DFT.", "check_against_measurements": {"summary": "The works were compared with published values for 30 pairs. The 6 pairs of solid elements, whose values rest on estimated surface energies, were 0.27 J/m² off (root mean square), but the 24 of a metal on a carbide, nitride or boride, mostly measured as liquid drops and then raised by 28% (the median by which the solid metals' calculated surface energies exceed their liquids' measured surface tensions), were 1.3 J/m² too high on average, and their differences hardly beat predicting none (1.15 against 1.26 J/m²). The work functions of 41 faces, nearly all of elements, were 0.31 eV off, and 0.11 eV too low on average. Works between other compounds, and the distance, are unchecked. About a fifth of the library was added after this comparison: most of its magnets, ordered alloys and semimetals, every crystal of over 24 atoms, and those with Pr, Nd or a noble gas.", "properties": {"work of separation": {"bar": "missed, with an error in a change of 1.18 J/m², against a bar of 0.45 and 1.44 for predicting no change", "least_change_taken_as_resolved": "1.45 J/m²"}, "contact potential": {"bar": "missed, with an error in a change of 0.41 eV, against a bar of 0.30 and 0.82 for predicting no change", "least_change_taken_as_resolved": "0.45 eV"}}}, "warnings": ["VN is taken to have no magnetic order, and so has no spin here, whether or not r²SCAN would give it a moment.", "Nothing tests how far the two crystals would react in time, or whether this interface could be grown. Other faces, endings or oxygen contents can give very different values."], "substrate": {"formula": "TiN", "space_group": "Fm-3m", "lattice_lengths_A": [4.233, 4.233, 4.233], "face": "(100)", "cells_in_the_ending": 1, "outer_planes_before_relaxing": "TiN, TiN at 2.1 Å", "on_the_relaxed_bare_face": "each element's outermost atom lies at a depth of 0.0 Å for N and 0.2 Å for Ti", "bare_work_function_eV": 2.81}, "film": {"formula": "VN", "space_group": "Fm-3m", "lattice_lengths_A": [4.099, 4.099, 4.099], "face": "(100)", "cells_in_the_ending": 1, "outer_planes_before_relaxing": "VN, VN at 2.0 Å", "on_the_relaxed_bare_face": "each element's outermost atom lies at a depth of 0.0 Å for N and 0.2 Å for V", "note": "The lattice lengths are the unstrained crystal's, and the bare levels the strained film's.", "bare_work_function_eV": 3.67}, "fit": "1 cell of VN(100) on 1 of TiN(100), with [01-1] along [011], in 9.0 Å² and 24 atoms; the film is strained by +3.2% and +3.2% in the plane and −1.5% along its normal", "values": {"work_of_separation_J_per_m2": 3.63, "shortest_distance_across_A": 2.05, "contact_potential_eV": 0.86}, "standard_errors": {}, "definitions": {"work_of_separation_J_per_m2": "The energy to part the interface into two relaxed slabs, with the film still strained.", "shortest_distance_across_A": "The shortest distance between an atom of the substrate and one of the film.", "contact_potential_eV": "The film's work function less the substrate's, on the bare faces that join."}, "search": ["the learned potential PET-MAD, with D3's dispersion, relaxed 32 placings, and has a work of separation of 3.70 J/m² for this one", "TiN ends, before relaxing and in one cell of its face, in TiN, TiN at 2.1 Å", "VN ends, before relaxing and in one cell of its face, in VN, VN at 2.0 Å"], "other_endings": [], "bonding": "shortest distance across 2.05 Å (N–Ti, the film's atom first); contacts within 1.17 times their covalent radii and 0.7 Å of both atoms' shortest: N–Ti 11.2 per nm² at 2.05 Å, V–N 11.2 per nm² at 2.10 Å", "structure": {"cell_A": [[2.993, 0.0, 0.0], [0.0, 2.993, 0.0], [0.0, 0.0, 35.84]], "symbols": "Ti N Ti N Ti N Ti N Ti N Ti N V N V N V N V N V N V N", "substrate_atoms": 12, "positions_from_the_learned_potential_A": [[1.5, 1.49, 6.74], [0.0, 2.99, 6.56], [2.99, 2.99, 8.74], [1.5, 1.49, 8.72], [1.49, 1.5, 10.82], [2.99, 2.99, 10.85], [2.99, 0.0, 12.96], [1.5, 1.5, 12.94], [1.5, 1.5, 15.05], [0.0, 2.99, 15.06], [2.98, 2.99, 17.16], [1.49, 1.49, 17.17], [2.74, 0.0, 29.07], [1.25, 1.5, 29.28], [1.25, 1.5, 27.27], [2.74, 0.0, 27.2], [2.73, 2.99, 25.19], [1.24, 1.49, 25.19], [1.55, 1.5, 23.24], [2.95, 2.99, 23.2], [2.73, 0.0, 21.18], [1.33, 1.5, 21.23], [1.59, 1.5, 19.25], [0.03, 2.99, 19.21]], "relaxed_positions_A": [[1.5, 1.49, 6.74], [0.0, 2.99, 6.56], [2.99, 2.99, 8.74], [1.5, 1.49, 8.72], [1.49, 1.5, 10.82], [2.99, 2.99, 10.85], [2.99, -0.0, 12.95], [1.49, 1.5, 12.93], [1.49, 1.5, 15.03], [-0.0, 2.99, 15.07], [2.98, 2.99, 17.18], [1.49, 1.5, 17.16], [2.82, 0.0, 29.08], [1.33, 1.5, 29.3], [1.33, 1.5, 27.29], [2.83, 0.0, 27.22], [2.82, 2.99, 25.21], [1.32, 1.49, 25.21], [1.58, 1.5, 23.23], [2.97, 2.99, 23.21], [2.71, 0.0, 21.2], [1.3, 1.5, 21.25], [1.57, 1.49, 19.26], [0.01, 2.99, 19.23]], "largest_force_eV_per_A": 0.079}, "run_times": ["structure search with the learned potential PET-MAD and D3 (24 atoms): 51 s on 16 vCPUs (AMD EPYC).", "r²SCAN+rVV10 relaxation of a slab in our DFT code, 3 runs (12 to 24 atoms): 18 to 49 s each on 16 vCPUs (AMD EPYC, Intel Xeon).", "r²SCAN+rVV10 single point of a slab in our DFT code, 3 runs (12 to 24 atoms): 7 to 47 s each on 16 vCPUs (AMD EPYC, Intel Xeon)."]}